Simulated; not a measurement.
{"formula": "SnHPO3", "space_group": "Cc", "property": "electric field gradients and quadrupole couplings", "method": {"name": "r²SCAN+rVV10", "program": "dft", "known_error": "In our tests on 74 crystals, 83 quadrupole couplings of various elements lay typically 10% from the measured ones, and within 25% four times in five, though small ones can be far off."}, "notes": ["The gradients are for atoms at rest. Vzz is the tensor's principal value of largest size. A coupling is the size of eQVzz/h, for the isotope's tabulated quadrupole moment Q (Stone, IAEA, INDC(NDS)-0833, 2021). A site's number counts its element's sites in the structure's order.", "Spin–orbit coupling is left out, which can move the gradients at and beside Sn. In our tests it moved some heavy elements' by next to nothing, and Bi's in Bi₂Se₃ by over half.", "Our tests had no ²H. Where water or a CH₃, NH₃ or NH₄ group turns, a measured coupling is an average, and can be far smaller.", "The remaining notes are on the crystal's structure and ground state.", "The gap in r²SCAN+rVV10 is typically 20 to 30% too narrow, by our tests."], "values": {"sites": {"Sn": {"Vzz_1e21_V_per_m2": -24.6, "asymmetry": 0.21}, "H": {"Vzz_1e21_V_per_m2": 1.69, "asymmetry": 0.01, "isotope": "2H", "quadrupole_coupling_size_MHz": 0.117, "highest_NQR_line_MHz": 0.088}, "P": {"Vzz_1e21_V_per_m2": -2.02, "asymmetry": 0.06}, "O1": {"Vzz_1e21_V_per_m2": 9.65, "asymmetry": 0.39, "Vzz_axis": "towards a neighbouring P", "isotope": "17O", "quadrupole_coupling_size_MHz": 5.97, "highest_NQR_line_MHz": 1.74}, "O2": {"Vzz_1e21_V_per_m2": 8.94, "asymmetry": 0.37, "Vzz_axis": "towards a neighbouring P", "isotope": "17O", "quadrupole_coupling_size_MHz": 5.53, "highest_NQR_line_MHz": 1.62}, "O3": {"Vzz_1e21_V_per_m2": 8.52, "asymmetry": 0.58, "Vzz_axis": "at 13° to its shortest bond (to P)", "isotope": "17O", "quadrupole_coupling_size_MHz": 5.28, "highest_NQR_line_MHz": 1.5}}}, "structure": {"cell": {"a": 7.053, "b": 12.112, "c": 4.649, "beta": 122.48}, "sites": [["Sn", "4a", 0, 0.1333, 0], ["H", "4a", 0.055, 0.44, 0.5662], ["P", "4a", 0.3983, 0.1381, 0.8413], ["O", "4a", 0.0363, 0.2803, 0.2772], ["O", "4a", 0.2231, 0.0745, 0.5239], ["O", "4a", 0.2953, 0.1937, 0.0248]], "relaxed_in": "r²SCAN+rVV10", "starting_structure": "a measured one from the Crystallography Open Database"}, "ground_state": {"method": "r²SCAN+rVV10", "program": "dft", "energy_above_hull_meV_per_atom": 6, "magnetic_order": "none"}, "notes_on_the_results": {"notes": ["By Löwdin's projections, O1's p orbital along the axis of Vzz holds 1.52 electrons, and the two across it 1.79 each on average; O2's p orbital along the axis of Vzz holds 1.53 electrons, and the two across it 1.78 each on average; O3's p orbital along the axis of Vzz holds 1.53 electrons, and the two across it 1.77 each on average. These counts move charge from anions to cations, so they compare only between sites with like neighbours, and to about 0.03 electron. In our tests such counts followed large changes of a gradient, but not always those of about 10%."]}, "run_times": {"this_property": ["r²SCAN+rVV10 single point with electric field gradients (12 atoms, 216 k-points): 10 s on 16 vCPUs (AMD EPYC).", "r²SCAN+rVV10 single point (12 atoms, 216 k-points): 9 s on 16 vCPUs (AMD EPYC).", "Together these used 5.1 vCPU-minutes."]}}